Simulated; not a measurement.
{"formula": "CaPtO3", "space_group": "Cmcm", "property": "relaxed structure and ground state", "method": {"name": "AM05", "program": "VASP 6.6.1", "in_general": "The crystal is relaxed with density functional theory in VASP, a plane-wave PAW code, using AM05, a GGA functional, with spin. DFT starts from a learned potential's guess (PET-MAD or PET-OMat) where that lies near the starting structure, and from the starting structure too where the guess goes far. A few collinear magnetic orders are tried wherever a moment survives, and the relaxation keeps the starting symmetry unless such an order lowers it. All this is at 0 K, for perfectly ordered crystals, without zero-point energy, spin–orbit coupling, a Hubbard U or long-range dispersion forces. VASP gives the energies, forces and stresses, and our own optimiser moves the atoms and the cell, with the stress corrected for the finite cutoff."}, "values": {"volume_Å3_per_atom": 11.33, "density_g_per_cm3": 8.3, "band_gap_eV": 1.22, "least_direct_gap_eV": 1.33, "magnetic_order": "none"}, "structure": {"cell": {"a": 3.142, "b": 9.839, "c": 7.328}, "sites": [["Ca", "4c", 0, 0.2499, 0.25], ["Pt", "4a", 0, 0, 0], ["O", "4c", 0, 0.9164, 0.25], ["O", "8f", 0, 0.3723, 0.5461]], "relaxed_in": "AM05", "starting_structure": "a measured one from the Crystallography Open Database", "before_relaxation": {"space_group": "Cmcm", "cell": {"a": 3.126, "b": 9.92, "c": 7.351}, "sites": [["Ca", "4c", 0, 0.25, 0.25], ["Pt", "4a", 0, 0, 0], ["O", "4c", 0, 0.9253, 0.25], ["O", "8f", 0, 0.377, 0.5451]]}}, "measured": ["Measured at an unlisted temperature: a = 3.126 Å, b = 9.920 Å and c = 7.351 Å (Ohgushi et al., Physics and Chemistry of Minerals, 2008; COD 9010961). That crystal was made under high pressure. The relaxed volume is 0.6% smaller. In the measured cell, the relaxed fractional coordinates put every atom within 0.09 Å of its measured place."], "notes_on_the_results": {"notes": ["Relaxed CaPtO₃: space group Cmcm, 10 atoms in the primitive cell, 11.33 Å³ per atom, 8.30 g/cm³", "Neighbours: Ca has 8 O (2 at 2.27 and 6 at 2.48 Å) [1 more O at 3.28 Å]. Pt has 6 O (2 at 2.01 and 4 at 2.04 Å) [PtO₆ octahedron, angles 79 to 101°]. O1 has 2 Pt at 2.01 Å (132° apart) and 2 Ca at 2.27 Å. O2 has 2 Pt at 2.04 Å (101° apart) and 3 Ca at 2.48 Å. The shortest Ca–Pt distance is 3.07 Å, Ca–Ca 3.14 Å and Pt–Pt 3.14 Å.", "Elemental O couldn't be calculated in AM05, so there is no formation energy.", "Magnetism: no moments survive from a start with parallel spins.", "Band gap (AM05): 1.22 eV, indirect, from a point near k = (0.45, 1, 0) to a point near k = (0.34, 1, 0.31). The least direct gap is 1.33 eV, at a point near k = (0.37, 1, 0). Here k is in the reciprocal axes of the conventional cell."]}, "run_times": {"this_calculation": ["VASP, AM05 single point, 2 runs (10 atoms): 33 s (160 k-points) and 45 s (40 k-points, spin-polarised, light settings) on 16 vCPUs (Intel Xeon).", "The learned potential PET-OMat, finite-difference Hessian to precondition DFT's relaxation (10 atoms): 7 s on 4 vCPUs (Intel Xeon).", "VASP, AM05 relaxation (10 atoms, 40 k-points, 3 steps): 68 s on 16 vCPUs (AMD EPYC).", "VASP, AM05 single point with band energies (10 atoms, 96 k-points, bands at 135 k-points): 63 s on 16 vCPUs (Intel Xeon).", "Together these used 56 vCPU-minutes."]}}